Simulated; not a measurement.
{"material": "amorphous Si₈₃Ge₁₇ oxide", "family": "silicate glasses and oxynitrides", "design": {"base": "Si", "second": "Ge", "second_percent": 17, "third": null, "third_percent": 0, "fourth": null, "fourth_percent": 0, "nitrogen": 0}, "nominal_atomic_percent": {"Ge": 5.67, "O": 66.67, "Si": 27.67}, "method": "One cell of this glass, which learned potentials quenched from the melt and DFT then relaxed. One cell's values scatter about the glass's. Springs kept the hot anions from pairing. So fast a quench leaves more disorder than a real glass has, and the composition may really crystallise or unmix. VASP then calculated the cells in r²SCAN+rVV10 at one k-point, without spin. A cell counts as relaxed if no force is over 0.15 eV/Å. A learned potential proposes how the ions follow a strain or a field, and directions in which it slides are pinned. That can leave one cell's modulus a fifth too high. The moduli are Voigt's averages, an upper bound. Neighbours are counted within 1.32 times the cation's usual distance to its three nearest anions, and their means are over the cations. The mean bond length averages each kind of bond's median. The formation energy is from the elements' crystals and molecules, whose runs had their own cutoff and k-meshes, with no correction. The electrons' responses are plain r²SCAN's. The spectrum is of independent electrons on a finer mesh, with the empty bands raised by HSE06's shift. Tauc's line is fitted where α is 30,000 to 100,000 per cm, and no gap is given where it ends well below the cells' lowest transitions. The index is at 633 nm, from ε∞ in a finite field, with that spectrum's dispersion.", "check_against_measurements": {"summary": "Against measurements on dense films and bulk glasses of oxides and oxynitrides, this method's mean error, and its root-mean-square error in a change, were: density 1% low and 5% (45 cases); Young's modulus 18% low and 21% (29 cases); index 1% high and 3% (34 cases); dielectric constant κ 3% low and 37% (76 cases); Tauc gap 13% low and 23% (31 cases, and 1 with no value). Over amorphous materials of all sorts, they were 1% high and 2% for 50 bond lengths, and 1% high and 13% for 53 coordination numbers. No formation energy or thermal conductivity was compared.", "properties": {"density": {"bar": "met", "least_change_taken_as_resolved": "12%"}, "Young's modulus": {"bar": "missed, with an error in a change of 21% (23% among films), against a bar of 11% and 64% for predicting no change", "least_change_taken_as_resolved": "26%"}, "refractive index": {"bar": "missed, with an error in a change of 4.1% among films, against a bar of 3.5% and 19% for predicting no change", "least_change_taken_as_resolved": "7%"}, "dielectric constant κ": {"bar": "missed, with an error in a change of 37% (45% among films), against a bar of 15% and 90% for predicting no change", "least_change_taken_as_resolved": "57%"}, "Tauc gap": {"bar": "missed, with an error in a change of 23%, against a bar of 9% and 39% for predicting no change", "least_change_taken_as_resolved": "26%"}, "mean bond length": {"bar": "missed, with an error in a change of 2.7% among films, against a bar of 2% and 22% for predicting no change", "least_change_taken_as_resolved": "4%"}, "mean coordination number": {"bar": "missed, with an error in a change of 13% (15% among films), against a bar of 10% and 69% for predicting no change", "least_change_taken_as_resolved": "17%"}}}, "atoms_in_the_cell": {"Ge": 6, "O": 68, "Si": 28}, "density_g_per_cm3": 2.677, "youngs_modulus_gpa": 69.924, "mean_coordination": 4.0, "mean_bond_length_angstrom": 1.648, "formation_energy_ev_per_atom": -2.708, "static_dielectric_constant": 4.531, "refractive_index": 1.526, "tauc_gap_ev": 6.697, "bulk_modulus_gpa": 45.078, "shear_modulus_gpa": 28.162, "electronic_dielectric_constant": 2.302, "hse06_gap_between_levels_at_gamma_ev": 6.224, "failures": [], "structure_from_the_learned_potential": {"cubic_cell_side_angstrom": 11.288, "positions_angstrom": {"Ge": [[7.973, 3.875, 3.867], [1.65, 6.26, 1.674], [10.633, 10.561, 0.086], [2.127, 11.196, 3.671], [7.374, 9.672, 3.929], [3.901, 9.575, 10.614]], "O": [[5.348, 10.522, 10.872], [10.973, 8.168, 3.51], [9.062, 8.123, 1.703], [1.819, 3.53, 4.912], [9.555, 6.447, 4.876], [4.401, 8.714, 3.389], [9.601, 3.99, 3.185], [3.897, 8.776, 9.063], [6.946, 3.21, 2.603], [3.85, 3.851, 10.499], [6.713, 1.47, 0.639], [2.628, 6.03, 0.28], [11.207, 8.046, 6.164], [11.274, 6.678, 1.326], [8.928, 2.759, 0.943], [8.146, 7.619, 8.677], [4.25, 8.624, 6.136], [0.11, 3.178, 1.329], [3.919, 8.566, 0.733], [0.758, 6.014, 4.681], [3.66, 6.084, 9.081], [9.948, 0.995, 5.528], [8.979, 1.12, 9.428], [1.706, 6.543, 7.232], [2.299, 10.284, 10.464], [10.694, 6.677, 8.436], [8.961, 10.454, 4.006], [9.675, 8.468, 10.18], [11.153, 10.645, 9.704], [3.161, 4.362, 7.113], [11.183, 0.831, 0.585], [3.533, 1.719, 8.781], [5.891, 7.993, 7.838], [8.917, 10.512, 0.475], [2.591, 10.313, 2.233], [1.852, 2.213, 10.82], [4.425, 3.318, 5.159], [1.684, 4.783, 9.33], [9.962, 1.421, 2.947], [3.371, 5.658, 4.834], [7.785, 1.006, 7.114], [8.908, 5.796, 10.332], [4.512, 10.742, 7.573], [5.348, 5.619, 6.633], [9.839, 2.651, 7.445], [0.054, 9.353, 1.144], [10.808, 2.844, 9.994], [7.277, 5.428, 4.198], [6.334, 1.089, 9.372], [8.086, 2.921, 5.334], [4.295, 1.485, 11.222], [1.072, 8.718, 8.511], [7.767, 10.212, 8.833], [7.692, 6.382, 6.629], [6.934, 4.172, 0.04], [1.899, 11.114, 7.983], [8.299, 3.594, 9.194], [7.015, 9.681, 2.215], [0.405, 11.044, 3.984], [6.581, 5.562, 8.988], [1.954, 4.891, 2.679], [2.23, 7.667, 2.511], [2.788, 1.528, 3.674], [3.119, 10.438, 4.894], [7.26, 8.683, 11.045], [7.481, 8.063, 4.567], [3.02, 1.429, 6.287], [5.936, 10.28, 4.763]], "Si": [[7.681, 0.537, 8.665], [7.323, 2.92, 1.042], [0.332, 2.265, 11.272], [8.901, 1.926, 6.325], [10.03, 2.824, 2.134], [7.974, 6.615, 5.07], [3.035, 2.429, 5.022], [7.622, 4.811, 9.985], [5.7, 0.816, 10.851], [6.399, 6.446, 7.61], [4.205, 4.768, 5.917], [3.339, 2.33, 10.267], [2.506, 5.454, 8.072], [10.966, 7.191, 4.796], [9.547, 2.594, 9.043], [10.671, 8.087, 1.915], [0.502, 7.547, 7.589], [9.482, 6.998, 9.423], [1.312, 10.179, 9.157], [1.962, 5.031, 4.296], [3.296, 8.833, 2.203], [4.455, 9.522, 4.795], [8.107, 8.905, 9.676], [3.292, 0.59, 7.634], [8.062, 9.239, 1.07], [10.153, 0.301, 4.093], [4.66, 9.054, 7.655], [2.992, 5.188, 10.283]]}}, "structure_relaxed_by_dft": {"cubic_cell_side_angstrom": 11.274, "positions_angstrom": {"Ge": [[7.964, 3.872, 3.865], [1.632, 6.255, 1.671], [10.606, 10.553, 0.078], [2.127, 11.182, 3.656], [7.351, 9.67, 3.93], [3.894, 9.559, 10.603]], "O": [[5.353, 10.494, 10.849], [10.958, 8.168, 3.51], [9.034, 8.125, 1.713], [1.829, 3.525, 4.906], [9.54, 6.436, 4.858], [4.394, 8.687, 3.391], [9.591, 4.002, 3.184], [3.882, 8.755, 9.052], [6.938, 3.191, 2.608], [3.848, 3.839, 10.506], [6.711, 1.46, 0.639], [2.597, 6.031, 0.267], [11.188, 8.037, 6.163], [11.24, 6.673, 1.323], [8.918, 2.769, 0.94], [8.143, 7.598, 8.663], [4.225, 8.6, 6.139], [0.116, 3.186, 1.332], [3.916, 8.542, 0.731], [0.758, 6.006, 4.677], [3.672, 6.068, 9.071], [9.942, 0.988, 5.523], [8.97, 1.119, 9.426], [1.722, 6.542, 7.226], [2.298, 10.283, 10.448], [10.692, 6.658, 8.432], [8.942, 10.446, 3.987], [9.669, 8.455, 10.172], [11.132, 10.648, 9.68], [3.172, 4.357, 7.094], [11.154, 0.836, 0.588], [3.539, 1.715, 8.776], [5.9, 8.002, 7.827], [8.884, 10.5, 0.461], [2.606, 10.305, 2.217], [1.851, 2.197, 10.807], [4.443, 3.322, 5.138], [1.69, 4.765, 9.31], [9.938, 1.432, 2.946], [3.375, 5.657, 4.819], [7.784, 1.005, 7.106], [8.899, 5.783, 10.331], [4.516, 10.728, 7.569], [5.347, 5.631, 6.626], [9.839, 2.65, 7.439], [0.045, 9.349, 1.14], [10.797, 2.852, 9.988], [7.256, 5.423, 4.187], [6.324, 1.089, 9.361], [8.08, 2.919, 5.331], [4.288, 1.462, 11.219], [1.069, 8.706, 8.514], [7.755, 10.197, 8.824], [7.693, 6.369, 6.619], [6.913, 4.159, 0.041], [1.902, 11.101, 7.961], [8.289, 3.59, 9.185], [6.981, 9.684, 2.214], [0.404, 11.032, 3.962], [6.574, 5.557, 8.982], [1.949, 4.883, 2.67], [2.212, 7.663, 2.51], [2.809, 1.525, 3.66], [3.096, 10.41, 4.891], [7.243, 8.656, 11.028], [7.459, 8.058, 4.564], [3.039, 1.433, 6.273], [5.913, 10.268, 4.776]], "Si": [[7.672, 0.536, 8.655], [7.312, 2.911, 1.043], [0.334, 2.265, 11.264], [8.902, 1.924, 6.319], [10.019, 2.832, 2.134], [7.961, 6.61, 5.057], [3.052, 2.428, 5.007], [7.61, 4.803, 9.981], [5.698, 0.803, 10.841], [6.406, 6.451, 7.608], [4.218, 4.77, 5.9], [3.339, 2.317, 10.265], [2.515, 5.444, 8.058], [10.95, 7.184, 4.79], [9.541, 2.592, 9.037], [10.645, 8.086, 1.917], [0.509, 7.538, 7.584], [9.48, 6.982, 9.419], [1.308, 10.175, 9.141], [1.962, 5.028, 4.288], [3.293, 8.816, 2.2], [4.438, 9.498, 4.796], [8.095, 8.887, 9.663], [3.296, 0.594, 7.622], [8.028, 9.233, 1.071], [10.139, 0.303, 4.08], [4.65, 9.043, 7.649], [2.993, 5.177, 10.273]]}}, "run_times": ["melt and quench on the learned potential PET-MAD-S 1.6 (with VASP's single points, to correct its pressure), 6 runs (99 to 102 atoms): 3,957 to 9,775 s each on 4 vCPUs (AMD EPYC, Intel Xeon).", "r²SCAN+rVV10 relaxation in VASP, 6 runs (99 to 102 atoms): 420 to 980 s each on 16 vCPUs (AMD EPYC, Intel Xeon).", "r²SCAN response to a field in VASP, 4 runs (99 to 102 atoms): 1,135 to 2,369 s each on 16 vCPUs (AMD EPYC, Intel Xeon).", "r²SCAN+rVV10 force constants in VASP, 4 runs (99 to 102 atoms): 794 to 1,483 s each on 16 vCPUs (AMD EPYC, Intel Xeon).", "r²SCAN+rVV10 elastic constants in VASP, 6 runs (99 to 102 atoms): 1,588 to 2,518 s each on 16 vCPUs (AMD EPYC).", "HSE06 levels in VASP, 4 runs (99 to 102 atoms): 209 to 382 s each on 16 vCPUs (AMD EPYC).", "r²SCAN optical spectrum in VASP, 4 runs (99 to 102 atoms): 444 to 1,256 s each on 16 vCPUs (AMD EPYC, Intel Xeon).", "r²SCAN response to a field in VASP (again, by damped steps, as the Born charges had missed their sum rule), 2 runs (99 to 102 atoms): 1,109 to 1,747 s each on 16 vCPUs (AMD EPYC, Intel Xeon)."]}